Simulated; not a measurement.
{"series": "A film of a wurtzite-type crystal (0001), 8 cation planes thick, at the polar bulk's lattice, between Al(111) electrodes", "what_changes": "the film", "about": "These values are gathered from the members' own records, and the series may have further members that aren't given here. A pair of members is compared in the methods that have both. The methods disagree on it if two put it in opposite orders, each by more than any stated margin, and it's otherwise too close to tell if one is within that margin. Signs are counted likewise. A percentage is null where the mean size is within the margin. Agreement between methods doesn't show that they're right.", "quantities": [{"quantity": "the electron barrier at the top electrode, with the polarisation pointing towards it, with HSE06's band edges, in eV", "methods_and_checks": ["Each is a shorted, periodic stack at 0 K, relaxed in r²SCAN+rVV10 in VASP from one domain, with interfaces that the learned potential PET-MAD proposed. The other methods are single points on that structure. The electrodes are strained onto the film, by amounts and in cells that can differ between members. An alloy is one ordered arrangement. A stack with an electrode of pure Fe, Co or Ni has collinear spin, and any other has no spin, even if it's magnetic. A barrier is the distance from the Fermi level to the film's band edge, extrapolated to its outermost cations along the straight line of the electrostatic potential at its middle's atoms, whose slope is the field. In a polar (001) fluorite that line is fitted with a tail from each face, which falls to 31% a plane, so its field is the one that the middle would have without the faces' distortions. The values with HSE06's edges are r²SCAN+rVV10's, moved by HSE06's shift of the edge in the film's bulk, so for one bulk their changes are r²SCAN+rVV10's own. These ideal interfaces miss our marks against measured ones, which are rough, oxidised and full of defects. Our 52 barriers with HSE06's edges are a mean of 0.6 eV (28%) off, counting three that we couldn't calculate as wholly wrong, and their changes between electrodes 0.47 eV (94%), with 71% of signs right. In GaN the Fermi level always came out too near the valence band, by up to 1.2 eV. In our own tests, HSE06 in the whole stack differed from its edges alone by a mean of 0.15 eV, and by up to 0.7 (25%). An electrode twice as thick moved two stacks' barriers by up to 0.07 eV (3%), and Quantum ESPRESSO matched VASP's PBEsol barriers to a mean of 0.01 eV (under 1%). Faces of nearly the same energy can have very different barriers, and the search can miss a lower one. Between HfO₂, Hf₀.₅Zr₀.₅O₂ and ZrO₂ on one electrode, beyond the usual shift between those films, 30% of the barriers differed by over 0.25 eV (14% of their mean), and the worst by 2.5 eV, which can reverse the change on switching. So such a difference may come from the face that was found, and not from the film or electrode."], "members": [{"member": "AlN", "note": "Its cell has 58 Å², with an electrode strained by up to 3%. It has doubts on a distorted electrode.", "HSE06's edges on r²SCAN+rVV10's line-up": 2.44}, {"member": "Al₀.₆₇Sc₀.₃₃N", "note": "Its cell has 28 Å², with an electrode strained by up to 1%. It has doubts on a distorted electrode.", "HSE06's edges on r²SCAN+rVV10's line-up": 1.47}, {"member": "Al₀.₈₆B₀.₁₄N", "note": "Its cell has 56 Å², with an electrode strained by up to 5%. It has doubts on a distorted electrode.", "HSE06's edges on r²SCAN+rVV10's line-up": 2.84}, {"member": "Al₀.₈₆Sc₀.₁₄N", "note": "Its cell has 61 Å², with an electrode strained by up to 1%. It has doubts on a distorted electrode.", "HSE06's edges on r²SCAN+rVV10's line-up": 1.89}, {"member": "GaN", "note": "Its cell has 26 Å², with an electrode strained by up to 2%. It has doubts on a distorted electrode and the k-mesh. ", "HSE06's edges on r²SCAN+rVV10's line-up": 1.19}, {"member": "Ga₀.₆₇Sc₀.₃₃N", "note": "Its cell has 28 Å², with an electrode strained by up to 2%. It has doubts on a distorted electrode and the k-mesh. ", "HSE06's edges on r²SCAN+rVV10's line-up": 1.78}, {"member": "ZnO", "note": "Its cell has 27 Å², with an electrode strained by up to 1%. The film is reconstructed at the face that the polarisation points towards, which can move a barrier by several tenths of an eV. It has doubts on a distorted electrode and the k-mesh. ", "HSE06's edges on r²SCAN+rVV10's line-up": -0.07}, {"member": "Zn₀.₆₇Mg₀.₃₃O", "note": "Its cell has 27 Å², with an electrode strained by up to 0%. It has doubts on a distorted electrode, the k-mesh and carriers that may spill into the film in r²SCAN+rVV10. ", "HSE06's edges on r²SCAN+rVV10's line-up": 0.08}]}, {"quantity": "the electron barrier at the top electrode, with the polarisation pointing towards it, in eV", "methods_and_checks": ["Each is a shorted, periodic stack at 0 K, relaxed in r²SCAN+rVV10 in VASP from one domain, with interfaces that the learned potential PET-MAD proposed. The other methods are single points on that structure. The electrodes are strained onto the film, by amounts and in cells that can differ between members. An alloy is one ordered arrangement. A stack with an electrode of pure Fe, Co or Ni has collinear spin, and any other has no spin, even if it's magnetic. A barrier is the distance from the Fermi level to the film's band edge, extrapolated to its outermost cations along the straight line of the electrostatic potential at its middle's atoms, whose slope is the field. In a polar (001) fluorite that line is fitted with a tail from each face, which falls to 31% a plane, so its field is the one that the middle would have without the faces' distortions. These ideal interfaces miss our marks against measured ones, which are rough, oxidised and full of defects. Our 52 barriers with HSE06's edges are a mean of 0.6 eV (28%) off, counting three that we couldn't calculate as wholly wrong, and their changes between electrodes 0.47 eV (94%), with 71% of signs right. In GaN the Fermi level always came out too near the valence band, by up to 1.2 eV. In our own tests, HSE06 in the whole stack differed from its edges alone by a mean of 0.15 eV, and by up to 0.7 (25%). An electrode twice as thick moved two stacks' barriers by up to 0.07 eV (3%), and Quantum ESPRESSO matched VASP's PBEsol barriers to a mean of 0.01 eV (under 1%). Faces of nearly the same energy can have very different barriers, and the search can miss a lower one. Between HfO₂, Hf₀.₅Zr₀.₅O₂ and ZrO₂ on one electrode, beyond the usual shift between those films, 30% of the barriers differed by over 0.25 eV (14% of their mean), and the worst by 2.5 eV, which can reverse the change on switching. So such a difference may come from the face that was found, and not from the film or electrode."], "members": [{"member": "AlN", "note": "Its cell has 58 Å², with an electrode strained by up to 3%. It has doubts on a distorted electrode.", "r²SCAN+rVV10": 2.35, "PBEsol": 1.89, "LDA": 1.97, "RPBE": 2.0, "TASK": 3.14}, {"member": "Al₀.₆₇Sc₀.₃₃N", "note": "Its cell has 28 Å², with an electrode strained by up to 1%. It has doubts on a distorted electrode.", "r²SCAN+rVV10": 1.14, "PBEsol": 0.87, "LDA": 0.81, "RPBE": 0.99, "TASK": 1.49}, {"member": "Al₀.₈₆B₀.₁₄N", "note": "Its cell has 56 Å², with an electrode strained by up to 5%. It has doubts on a distorted electrode.", "r²SCAN+rVV10": 2.72, "PBEsol": 2.28, "LDA": 2.35, "RPBE": 2.37, "TASK": 3.46}, {"member": "Al₀.₈₆Sc₀.₁₄N", "note": "Its cell has 61 Å², with an electrode strained by up to 1%. It has doubts on a distorted electrode.", "r²SCAN+rVV10": 1.57, "PBEsol": 1.29, "LDA": 1.21, "RPBE": 1.4, "TASK": 1.92}, {"member": "GaN", "note": "Its cell has 26 Å², with an electrode strained by up to 2%. It has doubts on a distorted electrode and the k-mesh. ", "r²SCAN+rVV10": 0.82, "PBEsol": 0.55, "LDA": 0.61, "RPBE": 0.62}, {"member": "Ga₀.₆₇Sc₀.₃₃N", "note": "Its cell has 28 Å², with an electrode strained by up to 2%. It has doubts on a distorted electrode and the k-mesh. ", "r²SCAN+rVV10": 1.45, "PBEsol": 1.18, "LDA": 1.22, "RPBE": 1.29}, {"member": "ZnO", "note": "Its cell has 27 Å², with an electrode strained by up to 1%. The film is reconstructed at the face that the polarisation points towards, which can move a barrier by several tenths of an eV. It has doubts on a distorted electrode and the k-mesh. ", "r²SCAN+rVV10": -0.51, "PBEsol": -0.71, "LDA": -0.7, "RPBE": -0.6}, {"member": "Zn₀.₆₇Mg₀.₃₃O", "note": "Its cell has 27 Å², with an electrode strained by up to 0%. It has doubts on a distorted electrode, the k-mesh and carriers that may spill into the film in r²SCAN+rVV10. ", "r²SCAN+rVV10": -0.31, "PBEsol": -0.51, "LDA": -0.5, "RPBE": -0.39}], "agreement": {"margin": 0.05, "all methods": {"on_each_member's_sign": {"agree": 8, "disagree": 0}, "on_each_pair's_order": {"agree": 27, "disagree": 0, "too_close_to_tell": 1}}, "PBEsol against r²SCAN+rVV10": {"on_each_member's_sign": {"agree": 8, "disagree": 0}, "on_each_pair's_order": {"agree": 28, "disagree": 0}, "mean_difference": -0.299, "mean_absolute_difference_as_percent_of_the_mean_size": 22.0, "mean_absolute_difference_in_changes_between_members_as_percent_of_their_mean_size": 7.9}, "LDA against r²SCAN+rVV10": {"on_each_member's_sign": {"agree": 8, "disagree": 0}, "on_each_pair's_order": {"agree": 27, "disagree": 0, "too_close_to_tell": 1}, "mean_difference": -0.283, "mean_absolute_difference_as_percent_of_the_mean_size": 20.8, "mean_absolute_difference_in_changes_between_members_as_percent_of_their_mean_size": 7.2}, "RPBE against r²SCAN+rVV10": {"on_each_member's_sign": {"agree": 8, "disagree": 0}, "on_each_pair's_order": {"agree": 28, "disagree": 0}, "mean_difference": -0.194, "mean_absolute_difference_as_percent_of_the_mean_size": 14.3, "mean_absolute_difference_in_changes_between_members_as_percent_of_their_mean_size": 8.7}, "TASK against r²SCAN+rVV10": {"on_each_member's_sign": {"agree": 4, "disagree": 0}, "on_each_pair's_order": {"agree": 6, "disagree": 0}, "mean_difference": 0.557, "mean_absolute_difference_as_percent_of_the_mean_size": 28.7, "mean_absolute_difference_in_changes_between_members_as_percent_of_their_mean_size": 31.0}}}, {"quantity": "the electron barrier at the top electrode, with the polarisation pointing away from it, with HSE06's band edges, in eV", "methods_and_checks": ["Each is a shorted, periodic stack at 0 K, relaxed in r²SCAN+rVV10 in VASP from one domain, with interfaces that the learned potential PET-MAD proposed. The other methods are single points on that structure. The electrodes are strained onto the film, by amounts and in cells that can differ between members. An alloy is one ordered arrangement. A stack with an electrode of pure Fe, Co or Ni has collinear spin, and any other has no spin, even if it's magnetic. A barrier is the distance from the Fermi level to the film's band edge, extrapolated to its outermost cations along the straight line of the electrostatic potential at its middle's atoms, whose slope is the field. In a polar (001) fluorite that line is fitted with a tail from each face, which falls to 31% a plane, so its field is the one that the middle would have without the faces' distortions. The values with HSE06's edges are r²SCAN+rVV10's, moved by HSE06's shift of the edge in the film's bulk, so for one bulk their changes are r²SCAN+rVV10's own. These ideal interfaces miss our marks against measured ones, which are rough, oxidised and full of defects. Our 52 barriers with HSE06's edges are a mean of 0.6 eV (28%) off, counting three that we couldn't calculate as wholly wrong, and their changes between electrodes 0.47 eV (94%), with 71% of signs right. In GaN the Fermi level always came out too near the valence band, by up to 1.2 eV. In our own tests, HSE06 in the whole stack differed from its edges alone by a mean of 0.15 eV, and by up to 0.7 (25%). An electrode twice as thick moved two stacks' barriers by up to 0.07 eV (3%), and Quantum ESPRESSO matched VASP's PBEsol barriers to a mean of 0.01 eV (under 1%). Faces of nearly the same energy can have very different barriers, and the search can miss a lower one. Between HfO₂, Hf₀.₅Zr₀.₅O₂ and ZrO₂ on one electrode, beyond the usual shift between those films, 30% of the barriers differed by over 0.25 eV (14% of their mean), and the worst by 2.5 eV, which can reverse the change on switching. So such a difference may come from the face that was found, and not from the film or electrode."]}, {"quantity": "the electron barrier at the top electrode, with the polarisation pointing away from it, in eV", "methods_and_checks": ["Each is a shorted, periodic stack at 0 K, relaxed in r²SCAN+rVV10 in VASP from one domain, with interfaces that the learned potential PET-MAD proposed. The other methods are single points on that structure. The electrodes are strained onto the film, by amounts and in cells that can differ between members. An alloy is one ordered arrangement. A stack with an electrode of pure Fe, Co or Ni has collinear spin, and any other has no spin, even if it's magnetic. A barrier is the distance from the Fermi level to the film's band edge, extrapolated to its outermost cations along the straight line of the electrostatic potential at its middle's atoms, whose slope is the field. In a polar (001) fluorite that line is fitted with a tail from each face, which falls to 31% a plane, so its field is the one that the middle would have without the faces' distortions. These ideal interfaces miss our marks against measured ones, which are rough, oxidised and full of defects. Our 52 barriers with HSE06's edges are a mean of 0.6 eV (28%) off, counting three that we couldn't calculate as wholly wrong, and their changes between electrodes 0.47 eV (94%), with 71% of signs right. In GaN the Fermi level always came out too near the valence band, by up to 1.2 eV. In our own tests, HSE06 in the whole stack differed from its edges alone by a mean of 0.15 eV, and by up to 0.7 (25%). An electrode twice as thick moved two stacks' barriers by up to 0.07 eV (3%), and Quantum ESPRESSO matched VASP's PBEsol barriers to a mean of 0.01 eV (under 1%). Faces of nearly the same energy can have very different barriers, and the search can miss a lower one. Between HfO₂, Hf₀.₅Zr₀.₅O₂ and ZrO₂ on one electrode, beyond the usual shift between those films, 30% of the barriers differed by over 0.25 eV (14% of their mean), and the worst by 2.5 eV, which can reverse the change on switching. So such a difference may come from the face that was found, and not from the film or electrode."]}, {"quantity": "the upward polarisation in the film's middle, as a share of the bulk's at the same strain, after relaxing from the upward state", "methods_and_checks": ["Each is a shorted, periodic stack at 0 K, relaxed in r²SCAN+rVV10 in VASP from one domain, with interfaces that the learned potential PET-MAD proposed. The other methods are single points on that structure. The electrodes are strained onto the film, by amounts and in cells that can differ between members. An alloy is one ordered arrangement. A stack with an electrode of pure Fe, Co or Ni has collinear spin, and any other has no spin, even if it's magnetic. The barriers' changes on switching also miss our mark. Eight are a mean of 0.7 eV (130%) from measured ones, which is worse than guessing no change. SrRuO₃'s screening length on BaTiO₃ is 2.1 and 3.4 times two measured ones. An electrode twice as thick moved two stacks' changes by 0.05 eV (14 and 10%). Faces of nearly the same energy can have very different barriers, and the search can miss a lower one. Between HfO₂, Hf₀.₅Zr₀.₅O₂ and ZrO₂ on one electrode, beyond the usual shift between those films, 30% of the barriers differed by over 0.25 eV (14% of their mean), and the worst by 2.5 eV, which can reverse the change on switching. So such a difference may come from the face that was found, and not from the film or electrode."], "members": [{"member": "AlN", "note": "Its cell has 58 Å², with an electrode strained by up to 3%. It has doubts on a distorted electrode.", "r²SCAN+rVV10": 1.0}, {"member": "Al₀.₆₇Sc₀.₃₃N", "note": "Its cell has 28 Å², with an electrode strained by up to 1%. It has doubts on a distorted electrode.", "r²SCAN+rVV10": 1.01}, {"member": "Al₀.₈₆B₀.₁₄N", "note": "Its cell has 56 Å², with an electrode strained by up to 5%. It has doubts on a distorted electrode.", "r²SCAN+rVV10": 1.0}, {"member": "Al₀.₈₆Sc₀.₁₄N", "note": "Its cell has 61 Å², with an electrode strained by up to 1%. It has doubts on a distorted electrode.", "r²SCAN+rVV10": 1.01}, {"member": "GaN", "note": "Its cell has 26 Å², with an electrode strained by up to 2%. It has doubts on a distorted electrode and the k-mesh. ", "r²SCAN+rVV10": 1.0}, {"member": "Ga₀.₆₇Sc₀.₃₃N", "note": "Its cell has 28 Å², with an electrode strained by up to 2%. It has doubts on a distorted electrode and the k-mesh. ", "r²SCAN+rVV10": 1.02}, {"member": "ZnO", "note": "Its cell has 27 Å², with an electrode strained by up to 1%. The film is reconstructed at the face that the polarisation points towards, which can move a barrier by several tenths of an eV. It has doubts on a distorted electrode and the k-mesh. ", "r²SCAN+rVV10": 1.0}, {"member": "Zn₀.₆₇Mg₀.₃₃O", "note": "Its cell has 27 Å², with an electrode strained by up to 0%. It has doubts on a distorted electrode, the k-mesh and carriers that may spill into the film in r²SCAN+rVV10. ", "r²SCAN+rVV10": 1.0}]}, {"quantity": "the top electrode's electron barrier with the polarisation pointing away from it, less that with it pointing towards it, in eV", "methods_and_checks": ["Each is a shorted, periodic stack at 0 K, relaxed in r²SCAN+rVV10 in VASP from one domain, with interfaces that the learned potential PET-MAD proposed. The other methods are single points on that structure. The electrodes are strained onto the film, by amounts and in cells that can differ between members. An alloy is one ordered arrangement. A stack with an electrode of pure Fe, Co or Ni has collinear spin, and any other has no spin, even if it's magnetic. A barrier is the distance from the Fermi level to the film's band edge, extrapolated to its outermost cations along the straight line of the electrostatic potential at its middle's atoms, whose slope is the field. In a polar (001) fluorite that line is fitted with a tail from each face, which falls to 31% a plane, so its field is the one that the middle would have without the faces' distortions. A cubic electrode on a perovskite starts from one registry in both polarities, and otherwise each polarity has its own lowest interfaces. A change in their bonding can outweigh the imperfect screening, and reverse the sign. The barriers' changes on switching also miss our mark. Eight are a mean of 0.7 eV (130%) from measured ones, which is worse than guessing no change. SrRuO₃'s screening length on BaTiO₃ is 2.1 and 3.4 times two measured ones. An electrode twice as thick moved two stacks' changes by 0.05 eV (14 and 10%). Faces of nearly the same energy can have very different barriers, and the search can miss a lower one. Between HfO₂, Hf₀.₅Zr₀.₅O₂ and ZrO₂ on one electrode, beyond the usual shift between those films, 30% of the barriers differed by over 0.25 eV (14% of their mean), and the worst by 2.5 eV, which can reverse the change on switching. So such a difference may come from the face that was found, and not from the film or electrode."]}, {"quantity": "the top electrode's effective screening length, in Å", "methods_and_checks": ["Each is a shorted, periodic stack at 0 K, relaxed in r²SCAN+rVV10 in VASP from one domain, with interfaces that the learned potential PET-MAD proposed. The other methods are single points on that structure. The electrodes are strained onto the film, by amounts and in cells that can differ between members. An alloy is one ordered arrangement. A stack with an electrode of pure Fe, Co or Ni has collinear spin, and any other has no spin, even if it's magnetic. A barrier is the distance from the Fermi level to the film's band edge, extrapolated to its outermost cations along the straight line of the electrostatic potential at its middle's atoms, whose slope is the field. In a polar (001) fluorite that line is fitted with a tail from each face, which falls to 31% a plane, so its field is the one that the middle would have without the faces' distortions. The effective screening length is ε₀ times the barrier's change on switching, over the displacement field's. A cubic electrode on a perovskite starts from one registry in both polarities, and otherwise each polarity has its own lowest interfaces. A change in their bonding can outweigh the imperfect screening, and reverse the sign. The barriers' changes on switching also miss our mark. Eight are a mean of 0.7 eV (130%) from measured ones, which is worse than guessing no change. SrRuO₃'s screening length on BaTiO₃ is 2.1 and 3.4 times two measured ones. An electrode twice as thick moved two stacks' changes by 0.05 eV (14 and 10%). Faces of nearly the same energy can have very different barriers, and the search can miss a lower one. Between HfO₂, Hf₀.₅Zr₀.₅O₂ and ZrO₂ on one electrode, beyond the usual shift between those films, 30% of the barriers differed by over 0.25 eV (14% of their mean), and the worst by 2.5 eV, which can reverse the change on switching. So such a difference may come from the face that was found, and not from the film or electrode."]}, {"quantity": "the field along the polarisation, in MV/cm", "methods_and_checks": ["Each is a shorted, periodic stack at 0 K, relaxed in r²SCAN+rVV10 in VASP from one domain, with interfaces that the learned potential PET-MAD proposed. The other methods are single points on that structure. The electrodes are strained onto the film, by amounts and in cells that can differ between members. An alloy is one ordered arrangement. A stack with an electrode of pure Fe, Co or Ni has collinear spin, and any other has no spin, even if it's magnetic. A barrier is the distance from the Fermi level to the film's band edge, extrapolated to its outermost cations along the straight line of the electrostatic potential at its middle's atoms, whose slope is the field. In a polar (001) fluorite that line is fitted with a tail from each face, which falls to 31% a plane, so its field is the one that the middle would have without the faces' distortions. A cubic electrode on a perovskite starts from one registry in both polarities, and otherwise each polarity has its own lowest interfaces. A change in their bonding can outweigh the imperfect screening, and reverse the sign. The barriers' changes on switching also miss our mark. Eight are a mean of 0.7 eV (130%) from measured ones, which is worse than guessing no change. SrRuO₃'s screening length on BaTiO₃ is 2.1 and 3.4 times two measured ones. An electrode twice as thick moved two stacks' changes by 0.05 eV (14 and 10%). Faces of nearly the same energy can have very different barriers, and the search can miss a lower one. Between HfO₂, Hf₀.₅Zr₀.₅O₂ and ZrO₂ on one electrode, beyond the usual shift between those films, 30% of the barriers differed by over 0.25 eV (14% of their mean), and the worst by 2.5 eV, which can reverse the change on switching. So such a difference may come from the face that was found, and not from the film or electrode."]}, {"quantity": "the electron barrier with the polarisation pointing away from the electrode, where HSE06 was also run in the whole stack, in eV", "methods_and_checks": ["Each is a shorted, periodic stack at 0 K, relaxed in r²SCAN+rVV10 in VASP from one domain, with interfaces that the learned potential PET-MAD proposed. The other methods are single points on that structure. The electrodes are strained onto the film, by amounts and in cells that can differ between members. An alloy is one ordered arrangement. A stack with an electrode of pure Fe, Co or Ni has collinear spin, and any other has no spin, even if it's magnetic. A barrier is the distance from the Fermi level to the film's band edge, extrapolated to its outermost cations along the straight line of the electrostatic potential at its middle's atoms, whose slope is the field. In a polar (001) fluorite that line is fitted with a tail from each face, which falls to 31% a plane, so its field is the one that the middle would have without the faces' distortions. The values with HSE06's edges are r²SCAN+rVV10's, moved by HSE06's shift of the edge in the film's bulk, so for one bulk their changes are r²SCAN+rVV10's own. These ideal interfaces miss our marks against measured ones, which are rough, oxidised and full of defects. Our 52 barriers with HSE06's edges are a mean of 0.6 eV (28%) off, counting three that we couldn't calculate as wholly wrong, and their changes between electrodes 0.47 eV (94%), with 71% of signs right. In GaN the Fermi level always came out too near the valence band, by up to 1.2 eV. In our own tests, HSE06 in the whole stack differed from its edges alone by a mean of 0.15 eV, and by up to 0.7 (25%). An electrode twice as thick moved two stacks' barriers by up to 0.07 eV (3%), and Quantum ESPRESSO matched VASP's PBEsol barriers to a mean of 0.01 eV (under 1%). Faces of nearly the same energy can have very different barriers, and the search can miss a lower one. Between HfO₂, Hf₀.₅Zr₀.₅O₂ and ZrO₂ on one electrode, beyond the usual shift between those films, 30% of the barriers differed by over 0.25 eV (14% of their mean), and the worst by 2.5 eV, which can reverse the change on switching. So such a difference may come from the face that was found, and not from the film or electrode."]}, {"quantity": "the electron barrier with the polarisation pointing towards the electrode, where HSE06 was also run in the whole stack, in eV", "methods_and_checks": ["Each is a shorted, periodic stack at 0 K, relaxed in r²SCAN+rVV10 in VASP from one domain, with interfaces that the learned potential PET-MAD proposed. The other methods are single points on that structure. The electrodes are strained onto the film, by amounts and in cells that can differ between members. An alloy is one ordered arrangement. A stack with an electrode of pure Fe, Co or Ni has collinear spin, and any other has no spin, even if it's magnetic. A barrier is the distance from the Fermi level to the film's band edge, extrapolated to its outermost cations along the straight line of the electrostatic potential at its middle's atoms, whose slope is the field. In a polar (001) fluorite that line is fitted with a tail from each face, which falls to 31% a plane, so its field is the one that the middle would have without the faces' distortions. The values with HSE06's edges are r²SCAN+rVV10's, moved by HSE06's shift of the edge in the film's bulk, so for one bulk their changes are r²SCAN+rVV10's own. These ideal interfaces miss our marks against measured ones, which are rough, oxidised and full of defects. Our 52 barriers with HSE06's edges are a mean of 0.6 eV (28%) off, counting three that we couldn't calculate as wholly wrong, and their changes between electrodes 0.47 eV (94%), with 71% of signs right. In GaN the Fermi level always came out too near the valence band, by up to 1.2 eV. In our own tests, HSE06 in the whole stack differed from its edges alone by a mean of 0.15 eV, and by up to 0.7 (25%). An electrode twice as thick moved two stacks' barriers by up to 0.07 eV (3%), and Quantum ESPRESSO matched VASP's PBEsol barriers to a mean of 0.01 eV (under 1%). Faces of nearly the same energy can have very different barriers, and the search can miss a lower one. Between HfO₂, Hf₀.₅Zr₀.₅O₂ and ZrO₂ on one electrode, beyond the usual shift between those films, 30% of the barriers differed by over 0.25 eV (14% of their mean), and the worst by 2.5 eV, which can reverse the change on switching. So such a difference may come from the face that was found, and not from the film or electrode."], "members": [{"member": "Al₀.₆₇Sc₀.₃₃N", "note": "Its cell has 28 Å², with an electrode strained by up to 1%. It has doubts on a distorted electrode.", "HSE06's edges on r²SCAN+rVV10's line-up": 1.47, "HSE06 in the whole stack": 1.48}, {"member": "GaN", "note": "Its cell has 26 Å², with an electrode strained by up to 2%. It has doubts on a distorted electrode and the k-mesh. ", "HSE06's edges on r²SCAN+rVV10's line-up": 1.19, "HSE06 in the whole stack": 1.26}], "agreement": {"margin": 0.05, "HSE06 in the whole stack against HSE06's edges on r²SCAN+rVV10's line-up": {"on_each_member's_sign": {"agree": 2, "disagree": 0}, "on_each_pair's_order": {"agree": 1, "disagree": 0}, "mean_difference": 0.04, "mean_absolute_difference_as_percent_of_the_mean_size": 3.0, "mean_absolute_difference_in_changes_between_members_as_percent_of_their_mean_size": 21.4}}}]}